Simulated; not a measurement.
{"formula": "CaV2O6", "space_group": "C2/m", "property": "effective masses", "method": {"name": "r²SCAN without spin–orbit coupling or phonons, as the bare bands' conductivity masses, averaged over each edge's carriers at 300 K", "program": "The DFT code and BoltzTraP2 26.3.1"}, "notes": ["A carrier's mass is the harmonic mean over directions.", "The distance to the next band is the least at one k-point, among the states within 0.1 eV of the edge.", "Coordinates of k are in the reciprocal axes of the conventional cell.", "The remaining notes are on the crystal's structure and ground state.", "In our tests on thirteen oxides of pentavalent V, the gap in r²SCAN was from 13% narrower than the measured one to 30% wider, and more often wider."], "caution": "Some of these results are doubtful; see the notes after them.", "structure": {"cell": {"a": 10.114, "b": 3.636, "c": 7.132, "beta": 103.49}, "sites": [["Ca", "2a", 0, 0, 0], ["V", "4i", 0.2363, 0, 0.6712], ["O", "4i", 0.0903, 0, 0.7284], ["O", "4i", 0.246, 0, 0.3964], ["O", "4i", 0.3601, 0, 0.8739]], "relaxed_in": "r²SCAN", "starting_structure": "a calculated one from the Materials Project"}, "values": {"electron_mass_mₑ": 8.8, "electron_masses_by_direction_mₑ": {"along b": 4.2, "at 29° from the normal to the ab plane": 14, "at 29° from a": 38}, "electron_density_of_states_mass_mₑ": 16, "effective_density_of_conduction_states_at_300_K_per_cm3": 1.6e+21, "conduction_bottom_at": "zone-boundary point k = (0.5, 0.5, 0)", "distance_to_the_next_conduction_band_eV": 0.0, "hole_mass_mₑ": 5.5, "hole_masses_by_direction_mₑ": {"at 14° from the normal to the ab plane": 4.1, "along b": 5.0, "at 14° from a": 9.7}, "hole_density_of_states_mass_mₑ": 6.6, "effective_density_of_valence_states_at_300_K_per_cm3": 4.3e+20, "valence_top_at": "zone-boundary point k = (1, 0, 0)", "distance_to_the_next_valence_band_eV": 0.04}, "ground_state": {"method": "r²SCAN", "program": "dft", "energy_above_hull_meV_per_atom": 0, "magnetic_order": "none"}, "notes_on_the_results": {"notes": ["The remaining notes are on the crystal's structure and ground state.", "Only estimates put some other structures of this formula higher, so one may still be lower. They rest partly on a stored DFT result in the DFT code's r²SCAN, and partly on a structure that a learned potential relaxed, and DFT didn't."], "on_the_method": {"known_error": "We have no test on bands as narrow as its electrons' and holes', whose masses depend strongly on the functional, and whose real carriers often hop as small polarons."}}, "run_times": {"this_property": ["r²SCAN single point with band energies, 3 runs (9 atoms, 100 k-points): from 4 s (bands at 21 k-points) to 6 s (bands at 132 k-points) on 4 vCPUs (AMD EPYC), summing to 14 s.", "r²SCAN single point with band energies, 3 runs (9 atoms, 100 k-points): from 4 s (bands at 310 k-points) to 8 s (bands at 320 k-points) on 16 vCPUs (AMD EPYC), summing to 18 s.", "BoltzTraP2, band interpolation and Boltzmann transport (9 atoms, 6 bands, 423 irreducible k-points): 11 s on 4 vCPUs (AMD EPYC).", "Together these used 6.5 vCPU-minutes."]}}